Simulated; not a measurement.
{"formula": "Cd2SiO4", "space_group": "Fddd", "property": "relaxed structure and ground state", "method": {"name": "LAK", "program": "VASP 6.6.1", "in_general": "The crystal is relaxed with density functional theory in VASP, a plane-wave PAW code, using LAK, a meta-GGA functional, with spin. DFT starts from a learned potential's guess (PET-MAD or PET-OMat) where that lies near the starting structure, and from the starting structure too where the guess goes far. A few collinear magnetic orders are tried wherever a moment survives, and the relaxation keeps the starting symmetry unless such an order lowers it. All this is at 0 K, for perfectly ordered crystals, without zero-point energy, spin–orbit coupling, a Hubbard U or long-range dispersion forces. VASP gives the energies, forces and stresses, and our own optimiser moves the atoms and the cell, with the stress corrected for the finite cutoff."}, "structure": {"origin_choice": 2, "cell": {"a": 6.068, "b": 9.919, "c": 11.98}, "sites": [["Cd", "16f", 0.125, 0.4405, 0.125], ["Si", "8a", 0.125, 0.125, 0.125], ["O", "32h", 0.03, 0.2722, 0.4479]], "relaxed_in": "LAK", "starting_structure": "a calculated one from the Materials Project", "before_relaxation": {"space_group": "Fddd", "origin_choice": 2, "cell": {"a": 6.018, "b": 9.836, "c": 11.923}, "sites": [["Cd", "16f", 0.125, 0.4408, 0.125], ["Si", "8a", 0.125, 0.125, 0.125], ["O", "32h", 0.0307, 0.2712, 0.4487]]}}, "values": {"volume_Å3_per_atom": 12.87, "density_g_per_cm3": 5.84, "formation_energy_eV_per_atom": -2.154, "band_gap_eV": 2.21, "least_direct_gap_eV": 2.3, "magnetic_order": "none"}, "notes_on_the_results": {"notes": ["Relaxed Cd₂SiO₄: space group Fddd, 14 atoms in the primitive cell, 12.87 Å³ per atom, 5.84 g/cm³", "Neighbours: Cd has 6 O (2 at 2.23, 2 at 2.41 and 2 at 2.47 Å) [distorted CdO₆ trigonal prism]. Si has 4 O at 1.64 Å [SiO₄ tetrahedron, angles 103 to 116°]. O has 1 Si at 1.64 Å and 3 Cd (1 at 2.23, 1 at 2.41 and 1 at 2.47 Å). The shortest Cd–Si distance is 3.13 Å and Cd–Cd 3.30 Å.", "Formation energy: −2.154 eV per atom, from hcp Cd (space group P6_3/mmc), Si (space group Fd-3m) and O₂ molecules.", "Magnetism: no moments survive from a start with parallel spins.", "Band gap (LAK): 2.21 eV, indirect, from a point near k = (0, 0, 0.67) to Γ. The least direct gap is 2.30 eV, at Γ. Here k is in the reciprocal axes of the conventional cell."]}, "run_times": {"this_calculation": ["VASP, LAK single point, 2 runs (14 atoms): 3.0 min (32 k-points, spin-polarised, light settings) and 3.9 min (5×5×5 k-mesh) on 4 vCPUs (AMD EPYC).", "The learned potential PET-OMat, finite-difference Hessian to precondition DFT's relaxation (14 atoms): 11 s on 4 vCPUs (AMD EPYC).", "VASP, LAK relaxation (14 atoms, 32 k-points, 3 steps): 6.0 min on 4 vCPUs (AMD EPYC).", "VASP, LAK single point with band energies (14 atoms, 63 k-points, bands at 101 k-points): 11 min on 4 vCPUs (AMD EPYC).", "Together these used 98 vCPU-minutes."]}}